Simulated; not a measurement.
{"formula": "SmScO3", "space_group": "Pnma", "property": "the elastic constants, and the bulk, shear and Young's moduli", "method": {"name": "small strains, starting from the crystal as relaxed in optB86b-vdW", "program": "VASP 6.6.1", "run_in": "optB86b-vdW", "as_run": ["VASP strained the relaxed crystal, in optB86b-vdW."], "in_general": "The cell is strained slightly along each independent direction, its atoms are relaxed, and the elastic constants are read from the stresses, in the ground state's own method and magnetic order. The moduli are Hill's means for a dense polycrystal at 0 K. They say how a perfect crystal gives at first, and nothing of when it yields or breaks. Our DFT code, VASP or ABINIT gives the forces and stresses, and our own scripts fit the constants to them. Outside our DFT code they also relax the atoms, and they correct VASP's stress for its cutoff.", "caveats": ["Our PAW files hold the 4f electrons of Sm in the core, as those of a trivalent ion, so its 4f moments and levels are left out unless a method treats that shell by name."]}, "notes": ["VASP strained the relaxed crystal, in optB86b-vdW."], "values": {"bulk_modulus_in_GPa": 172, "shear_modulus_in_GPa": 86, "Young's_modulus_in_GPa": 222}, "structure": {"cell": {"a": 5.777, "b": 7.956, "c": 5.511}, "sites": [["Sm", "4c", 0.0608, 0.25, 0.4827], ["Sc", "4a", 0, 0, 0], ["O", "4c", 0.4549, 0.25, 0.6162], ["O", "8d", 0.197, 0.5608, 0.6948]], "relaxed_in": "optB86b-vdW", "starting_structure": "a measured one from the Crystallography Open Database"}, "notes_on_the_results": {"notes": ["Elastic constants in GPa (atoms relaxed under strains of about 1%, x along a and y in the plane of a and b): C₁₁ = 302, C₁₂ = 117, C₁₃ = 130, C₂₂ = 254, C₂₃ = 112, C₃₃ = 284, C₄₄ = 85.1, C₅₅ = 83.8, C₆₆ = 104.", "A polycrystal, by Hill's mean: bulk modulus 172 GPa, shear modulus 86.3 GPa, Young's modulus 222 GPa, Poisson's ratio 0.29."]}, "run_times": {"this_calculation": ["The learned potential PET-OMat, finite-difference Hessian to precondition DFT's relaxation, 7 runs (20 atoms): 10 to 12 s each on 4 vCPUs (Intel Xeon), summing to 79 s.", "VASP, optB86b-vdW relaxation in a fixed cell for the elastic constants, 7 runs (20 atoms, 72 k-points): from 2.2 min (2 steps) to 4.7 min (3 steps) on 32 vCPUs, summing to 25 min.", "Together these used 13 vCPU-hours."]}}